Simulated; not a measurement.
{"formula": "LaCrTeO6", "space_group": "P-31c", "property": "magnetic ground state among collinear orders", "method": {"name": "r²SCAN+U (U = 1 eV on Cr)", "program": "dft", "known_error": "On oxides and halides with a U in our tests, it told rightly whether a magnet has a net moment or is an antiferromagnet in 158 of 184, missed measured ordered moments by 0.3 μB on average, and gave an order to 10 of 11 that really have none."}, "notes": ["The moments are spins alone, and a site's is that within a sphere whose radius is about 0.4 of its atom's shortest bond.", "The values with spin–orbit coupling rest on a further run, with no atom moved and the spins started along c. All the others leave it out.", "In our tests on oxides, the gap in r²SCAN with a U missed measured ones by 0.5 eV on average, and was about as often too wide as too narrow.", "The nearest spins form triangles, whose three spins can't all be opposed. So a non-collinear order, which this search leaves out, may be lower."], "caution": "Some of these results are doubtful; see the notes after them.", "structure": {"cell": {"a": 5.173, "c": 10.421}, "sites": [["La", "2b", 0, 0, 0], ["Cr", "2c", "1/3", "2/3", 0.25], ["Te", "2d", "2/3", "1/3", 0.25], ["O", "12i", 0.0089, 0.3757, 0.6462]], "relaxed_in": "r²SCAN+U (U = 1 eV on Cr)", "starting_structure": "a calculated one from the Materials Project"}, "values": {"magnetic_order": "antiferromagnetic", "kind_of_order_is_decided_in_this_method": true, "net_moment_μB_per_formula_unit": 0.0, "site_moments_μB": {"Cr": [2.43, -2.43]}, "with_spin_orbit": {"sizes_of_spin_moments_μB": {"Cr": 2.43}}, "without_it_on_the_same_k_points": {"sizes_of_spin_moments_μB": {"Cr": 2.43}}, "list_of_orders": [{"order": "the ground state's order (spins opposed in 2/3 of the Cr–Cr pairs at 5.17 Å and half at 6.01 Å)", "energy_meV_per_magnetic_atom": -4.7}, {"order": "spins opposed in 2/3 of the Cr–Cr pairs at 5.17 Å and 1/3 at 6.01 Å", "energy_meV_per_magnetic_atom": -4.6}, {"order": "spins opposed in 2/3 of the Cr–Cr pairs at 5.17 Å and 2/3 at 6.01 Å", "energy_meV_per_magnetic_atom": -4.6}, {"order": "parallel spins", "energy_meV_per_magnetic_atom": 0}]}, "measured": ["The measured magnetic order is antiferromagnetic (quoted by Zvereva et al., Materials, 2021).", "A real order can be non-collinear, or repeat over a longer distance than any of the few arrangements that are calculated."], "ground_state": {"method": "r²SCAN+U", "program": "dft", "energy_above_hull_meV_per_atom": 0}, "notes_on_the_results": {"notes": ["By their coarse meshes of k-points, the list's energies can be several meV off.", "Spins are opposed in 2/3 of the Cr–Cr pairs at 5.17 Å and in half at 6.01 Å.", "This is the lowest state found from seven collinear starts. The list's distances and energies, per Cr, are from rougher runs with fewer k-points, on the structure relaxed from parallel spins. With the full k-points, and relaxed only where that promised a gain, this state lies 4.7 meV per Cr below parallel spins. Relaxing this order promised next to no gain, so its structure is the one to which the parallel start relaxed. The list leaves out further states, from +0.1 up."]}}